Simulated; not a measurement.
{"series": "Ions by the loss of NEt2 from Ta(NtBu)(NEt2)ₙ, in the gas", "what_changes": "the number of NEt2 ligands, n", "about": "These values are gathered from the members' own records, and the series may have further members that aren't given here. A pair of members is compared in the methods that have both. The methods disagree on it if two put it in opposite orders, each by more than any stated margin, and it's otherwise too close to tell if one is within that margin. Signs are counted likewise. A percentage is null where the mean size is within the margin. Agreement between methods doesn't show that they're right.", "quantities": [{"quantity": "the threshold at 0 K of dissociative attachment, with the electron on what is lost, in eV", "methods_and_checks": ["A threshold is the least energy that an electron has to bring for the parts at rest, with no barrier or resonance calculated, and a negative one means that the step gives out energy. Single points in PySCF, in a triple-zeta basis with diffuse functions (quadruple zeta for CCSD(T)), on ωB97X-D3(BJ) structures, with a shared spin–orbit shift and, unless the value is vertical, zero-point energy. A member may never have been made. Each ion has the lowest form that any start reached. Other isomers weren't searched for, and may lie lower. Thresholds of attachment aren't checked against measurements."], "members": [{"member": "e⁻ + Ta(NtBu)(NEt2) → Ta(NtBu) + NEt2⁻", "ωB97M-V": 3.01, "PBE0-D3(BJ)": 3.11, "r²SCAN-D4": 3.15, "B2GP-PLYP-D3(BJ)": 3.22}, {"member": "e⁻ + Ta(NtBu)(NEt2)2 → Ta(NtBu)(NEt2) + NEt2⁻", "ωB97M-V": 3.3, "PBE0-D3(BJ)": 3.35, "r²SCAN-D4": 3.32, "B2GP-PLYP-D3(BJ)": 3.32}, {"member": "e⁻ + Ta(NtBu)(NEt2)3 → Ta(NtBu)(NEt2)2 + NEt2⁻", "ωB97M-V": 3.32, "PBE0-D3(BJ)": 3.28, "r²SCAN-D4": 3.11, "B2GP-PLYP-D3(BJ)": 3.47}], "agreement": {"margin": 0.05, "all methods": {"on_each_member's_sign": {"agree": 3, "disagree": 0}, "on_each_pair's_order": {"agree": 1, "disagree": 1, "too_close_to_tell": 1}}, "PBE0-D3(BJ) against ωB97M-V": {"on_each_member's_sign": {"agree": 3, "disagree": 0}, "on_each_pair's_order": {"agree": 2, "disagree": 0, "too_close_to_tell": 1}, "mean_difference": 0.0367, "mean_absolute_difference_as_percent_of_the_mean_size": 2.0, "mean_absolute_difference_in_changes_between_members_as_percent_of_their_mean_size": 45.2}, "r²SCAN-D4 against ωB97M-V": {"on_each_member's_sign": {"agree": 3, "disagree": 0}, "on_each_pair's_order": {"agree": 1, "disagree": 0, "too_close_to_tell": 2}, "mean_difference": -0.0167, "mean_absolute_difference_as_percent_of_the_mean_size": 3.8, "mean_absolute_difference_in_changes_between_members_as_percent_of_their_mean_size": 112.9}, "B2GP-PLYP-D3(BJ) against ωB97M-V": {"on_each_member's_sign": {"agree": 3, "disagree": 0}, "on_each_pair's_order": {"agree": 2, "disagree": 0, "too_close_to_tell": 1}, "mean_difference": 0.127, "mean_absolute_difference_as_percent_of_the_mean_size": 3.9, "mean_absolute_difference_in_changes_between_members_as_percent_of_their_mean_size": 61.3}}}, {"quantity": "the threshold at 0 K of dissociative ionisation, in eV", "methods_and_checks": ["A threshold is the least energy that an electron has to bring for the parts at rest, with no barrier or resonance calculated, and a negative one means that the step gives out energy. Single points in PySCF, in a triple-zeta basis with diffuse functions (quadruple zeta for CCSD(T)), on ωB97X-D3(BJ) structures, with a shared spin–orbit shift and, unless the value is vertical, zero-point energy. A member may never have been made. Each ion has the lowest form that any start reached. Other isomers weren't searched for, and may lie lower. The check that follows covers only the members that are marked as within it. On 16 measured thresholds of dissociative ionisation (of halomethanes, three hydrides and three carbonyls), ωB97M-V is off by a mean of 0.25 eV (2.1%), which passes the limit of 3% that was set beforehand, as do its trends."], "members": [{"member": "e⁻ + Ta(NtBu)(NEt2) → Ta(NtBu)⁺ + NEt2 + 2 e⁻", "note": "The methods disagree on the spin of Ta(NtBu)⁺: the triplet is lower in PBE0-D3(BJ) and r²SCAN-D4, by up to 0.06 eV. The relaxed Ta(NtBu)⁺ is taken as the singlet in every method. In ωB97M-V, Ta(NtBu)⁺ is a mixture of spins (⟨S²⟩ is 0.63, against 0.00 for a pure singlet), and no energy is corrected for that.", "ωB97M-V": 10.55, "PBE0-D3(BJ)": 10.44, "r²SCAN-D4": 10.38, "B2GP-PLYP-D3(BJ)": 10.66}, {"member": "e⁻ + Ta(NtBu)(NEt2)2 → Ta(NtBu)(NEt2)⁺ (rearranged) + NEt2 + 2 e⁻", "note": "Ta(NtBu)(NEt2)⁺ has 1 new Ta–C contact at a bonding distance (2.64 Å). So this value isn't comparable with an intact ion's.", "ωB97M-V": 9.79, "PBE0-D3(BJ)": 9.52, "r²SCAN-D4": 9.44, "B2GP-PLYP-D3(BJ)": 9.65}, {"member": "e⁻ + Ta(NtBu)(NEt2)3 → Ta(NtBu)(NEt2)2⁺ (rearranged) + NEt2 + 2 e⁻", "note": "Ta(NtBu)(NEt2)2⁺ has 2 new Ta–C contacts at a bonding distance (2.64, 2.75 Å) and 1 new Ta–H contact at a bonding distance (2.31 Å). So this value isn't comparable with an intact ion's.", "ωB97M-V": 9.63, "PBE0-D3(BJ)": 9.36, "r²SCAN-D4": 9.23, "B2GP-PLYP-D3(BJ)": 9.51}], "agreement": {"margin": 0.05, "all methods": {"on_each_member's_sign": {"agree": 3, "disagree": 0}, "on_each_pair's_order": {"agree": 3, "disagree": 0}}, "PBE0-D3(BJ) against ωB97M-V": {"on_each_member's_sign": {"agree": 3, "disagree": 0}, "on_each_pair's_order": {"agree": 3, "disagree": 0}, "mean_difference": -0.217, "mean_absolute_difference_as_percent_of_the_mean_size": 2.2, "mean_absolute_difference_in_changes_between_members_as_percent_of_their_mean_size": 17.4}, "r²SCAN-D4 against ωB97M-V": {"on_each_member's_sign": {"agree": 3, "disagree": 0}, "on_each_pair's_order": {"agree": 3, "disagree": 0}, "mean_difference": -0.307, "mean_absolute_difference_as_percent_of_the_mean_size": 3.1, "mean_absolute_difference_in_changes_between_members_as_percent_of_their_mean_size": 25.0}, "B2GP-PLYP-D3(BJ) against ωB97M-V": {"on_each_member's_sign": {"agree": 3, "disagree": 0}, "on_each_pair's_order": {"agree": 3, "disagree": 0}, "mean_difference": -0.05, "mean_absolute_difference_as_percent_of_the_mean_size": 1.2, "mean_absolute_difference_in_changes_between_members_as_percent_of_their_mean_size": 27.2}}}, {"quantity": "the threshold at 0 K of dissociative attachment, with the electron on what remains, in eV", "methods_and_checks": ["A threshold is the least energy that an electron has to bring for the parts at rest, with no barrier or resonance calculated, and a negative one means that the step gives out energy. Single points in PySCF, in a triple-zeta basis with diffuse functions (quadruple zeta for CCSD(T)), on ωB97X-D3(BJ) structures, with a shared spin–orbit shift and, unless the value is vertical, zero-point energy. A member may never have been made. Each ion has the lowest form that any start reached. Other isomers weren't searched for, and may lie lower. Thresholds of attachment aren't checked against measurements."], "members": [{"member": "e⁻ + Ta(NtBu)(NEt2) → Ta(NtBu)⁻ + NEt2", "note": "In the reference determinant of B2GP-PLYP-D3(BJ), Ta(NtBu)⁻ is a mixture of spins (⟨S²⟩ is 2.39, against 2.00 for a pure triplet), which makes B2GP-PLYP-D3(BJ) less sure.", "ωB97M-V": 3.26, "PBE0-D3(BJ)": 3.15, "r²SCAN-D4": 3.12, "B2GP-PLYP-D3(BJ)": 3.66}, {"member": "e⁻ + Ta(NtBu)(NEt2)2 → Ta(NtBu)(NEt2)⁻ + NEt2", "ωB97M-V": 3.27, "PBE0-D3(BJ)": 3.34, "r²SCAN-D4": 3.28, "B2GP-PLYP-D3(BJ)": 3.5}, {"member": "e⁻ + Ta(NtBu)(NEt2)3 → Ta(NtBu)(NEt2)2⁻ + NEt2", "ωB97M-V": 3.48, "PBE0-D3(BJ)": 3.48, "r²SCAN-D4": 3.31, "B2GP-PLYP-D3(BJ)": 3.65}], "agreement": {"margin": 0.05, "all methods": {"on_each_member's_sign": {"agree": 3, "disagree": 0}, "on_each_pair's_order": {"agree": 0, "disagree": 1, "too_close_to_tell": 2}}, "PBE0-D3(BJ) against ωB97M-V": {"on_each_member's_sign": {"agree": 3, "disagree": 0}, "on_each_pair's_order": {"agree": 2, "disagree": 0, "too_close_to_tell": 1}, "mean_difference": -0.0133, "mean_absolute_difference_as_percent_of_the_mean_size": 1.8, "mean_absolute_difference_in_changes_between_members_as_percent_of_their_mean_size": 81.8}, "r²SCAN-D4 against ωB97M-V": {"on_each_member's_sign": {"agree": 3, "disagree": 0}, "on_each_pair's_order": {"agree": 1, "disagree": 0, "too_close_to_tell": 2}, "mean_difference": -0.1, "mean_absolute_difference_as_percent_of_the_mean_size": 3.2, "mean_absolute_difference_in_changes_between_members_as_percent_of_their_mean_size": 81.8}, "B2GP-PLYP-D3(BJ) against ωB97M-V": {"on_each_member's_sign": {"agree": 3, "disagree": 0}, "on_each_pair's_order": {"agree": 1, "disagree": 0, "too_close_to_tell": 2}, "mean_difference": 0.267, "mean_absolute_difference_as_percent_of_the_mean_size": 8.0, "mean_absolute_difference_in_changes_between_members_as_percent_of_their_mean_size": 104.5}}}]}